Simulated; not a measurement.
{"formula": "Cr4GeAsN2", "space_group": "P-6m2", "property": "orbital make-up of the electronic states", "method": {"name": "r²SCAN, with Löwdin's projections of the states", "program": "our DFT code", "known_error": "In our tests on 61 crystals, our DFT code and VASP agreed within 0.05 eV on a centre and 1 point on a share nine times in ten, but another choice of orbitals often changes a share by 10 to 60% of itself, and typically moves a centre by 0.1 eV, or by 0.3 for an early metal's d and 0.7 for a metal's p."}, "notes": ["Our DFT code projects the states on free atoms' orbitals, made orthogonal by Löwdin's method, and our own script averages over energy, so counts and shares are approximate.", "A shell's centre is the mean energy of the middle 80% of its filled states, over all its element's atoms, and its marks are the means around their 10% and 90% points. Its count includes its share of the bonds, so a formally empty shell has one too.", "What a shell has below the lowest energy that is counted, as in the 2s bands of N, O and F, is left out, so its count can be short.", "Energies are from the Fermi level, and states are counted down to −12 eV, or −17 for Ge 4s and As 4s. A shell may have gaps between its marks, so its centre is a mean and needn't be a level. Weight in a distant band can pull a mark far out, and the centre too.", "Densities of states are of both spins, and are converged to about 5%, except beside narrow peaks and in dips. Those at the Fermi level are averaged over about 0.1 eV, so beside a steep edge they take in its tail.", "The rest of the states lies in shells that aren't named, such as most elements' outer s, or in no orbital, as between the atoms. Most metals' empty p shells aren't projected on, so their neighbours' counts and shares take in part of that weight.", "The remaining notes are on the crystal's structure and ground state.", "r²SCAN can give a metal moments that are too large, or that the real one lacks, and can choose the wrong order."], "values": {"filled_shells": {"Cr 3d": {"electrons_per_atom": 4.8, "centre_eV": -2.8, "lower_mark_eV": -6.3, "upper_mark_eV": -0.7}, "Ge 4s": {"electrons_per_atom": 1.5, "centre_eV": -9.03, "lower_mark_eV": -11.5, "upper_mark_eV": -4.9}, "Ge 4p": {"electrons_per_atom": 2.9, "centre_eV": -3.54, "lower_mark_eV": -8.0, "upper_mark_eV": -1.0}, "As 4s": {"electrons_per_atom": 1.6, "centre_eV": -12.08, "lower_mark_eV": -13.9, "upper_mark_eV": -8.1}, "As 4p": {"electrons_per_atom": 3.6, "centre_eV": -4.1, "lower_mark_eV": -6.8, "upper_mark_eV": -1.0}, "N 2p": {"electrons_per_atom": 4.2, "centre_eV": -5.94, "lower_mark_eV": -7.3, "upper_mark_eV": -3.1}}, "states_at_the_fermi_level_per_eV_per_atom": 0.15, "mean_states_per_eV_per_atom_in_ranges_from_the_fermi_level": {"−1.5 to 0 eV": 0.55, "−0.3 to 0 eV": 0.29, "0 to 0.3 eV": 0.23, "0 to 1.5 eV": 0.59}, "shares_at_the_fermi_level_percent": {"Cr 3d": 66, "Ge 4p": 16, "As 4p": 7, "N 2p": 6, "Ge 4s": 1, "the rest": 4}, "states_at_the_fermi_level_per_eV_per_atom_of_its_element": {"Cr 3d": 0.2, "Ge 4s": 0.011, "Ge 4p": 0.19, "As 4s": 0.003, "As 4p": 0.084, "N 2p": 0.038}}, "structure": {"cell": {"a": 3.078, "c": 11.645}, "sites": [["Cr", "2g", 0, 0, 0.3477], ["Cr", "2h", "1/3", "2/3", 0.1715], ["Ge", "1a", 0, 0, 0], ["As", "1d", "1/3", "2/3", 0.5], ["N", "2i", "2/3", "1/3", 0.2512]], "relaxed_in": "r²SCAN", "starting_structure": "a calculated one from the Open Quantum Materials Database"}, "ground_state": {"method": "r²SCAN", "program": "our DFT code", "energy_above_hull_meV_per_atom": 140, "magnetic_order": "antiferromagnetic"}, "notes_on_the_results": {"notes": ["Within 1.5 eV of the Fermi level the density of states, per eV and atom and averaged over about 0.1 eV, is highest (1.08) at +1.35 eV. Within 1.5 eV of the Fermi level it is lowest (0.15) at +0.05 eV."]}, "run_times": {"this_property": ["Our DFT code, r²SCAN single point with density of states (16 atoms, 507 k-points, 1,875-point k-mesh for the density of states, spin-polarised): 93 s on 16 vCPUs (Intel Xeon)."]}}